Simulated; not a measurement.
{"property": "XPS core-level shifts at a defect", "host": "Hf₀.₅Zr₀.₅O₂ in hafnia's polar orthorhombic form, with Hf and Zr in alternate (001) planes", "formula": "HfZrO4", "space_group": "Pc", "defect": "F on a site of O next to Y on a site of Hf", "symbol": "F_O–Y_Hf(0)", "charge": 0, "series": ["Core-level shifts of F in Hf₀.₅Zr₀.₅O₂ in hafnia's polar orthorhombic form, with Hf and Zr in alternate (001) planes", "Core-level shifts of Y in Hf₀.₅Zr₀.₅O₂ in hafnia's polar orthorhombic form, with Hf and Zr in alternate (001) planes", "Core-level shifts of the host's atoms around a guest on a site of O next to Y on a site of Hf in Hf₀.₅Zr₀.₅O₂ in hafnia's polar orthorhombic form, with Hf and Zr in alternate (001) planes"], "method": "Every value is calculated by DFT, and not measured, in the plane-wave PAW program VASP 6.6.1. The cell has 144 sites, on a lattice from r²SCAN in our DFT code, with one mean-value k-point, a cutoff of 410 eV and the PAW files F, Hf_sv_GW, O, Y_sv and Zr_sv. The start is the lowest state of this charge in an earlier search of many sites, shapes and spins, in r²SCAN and HSE06. Its relaxation is in the meta-GGA r²SCAN, as a closed shell. That state's bonds, charges and core levels are used to choose at most three atoms, within 5.5 Å of the defect. On that structure, r²SCAN, the screened hybrid HSE06 and the GGA PBEsol give each one's binding energy as the difference of two total energies (ΔSCF), without and with a whole core hole. Its electron leaves the cell, the valence electrons relax, and the atoms and the other core electrons are held. The hole has no spin, and there is no spin–orbit coupling. Such an energy holds a constant of the PAW file, so only its shift is given, from a reference in the same supercell. Our own code aligns each cell with the perfect one by its far atoms' core levels, and takes out the potential of a charged defect's images, as Kumagai and Oba's point charges (Phys. Rev. B 89, 195205) in the crystal's calculated static permittivity. Bader charges are from critic2, with the smooth valence density summed in the whole density's basins, so they can differ from all-electron ones. The warm-ups start from neutral atoms' density, which in a charged cell draws a harmless warning from VASP's mixer (BRMIX).", "definitions": "A positive shift is to a higher binding energy. It's that between two peaks of one sample, with one Fermi level, in the limit of few defects. A defect that moves the Fermi level also moves all the peaks together, which isn't counted. A charged defect's own potential is counted, with no screening by free carriers or by a nearby defect of the other sign. The initial-state part is from the Kohn–Sham core level in the ground state, and the screening part is the rest, which is negative where the electrons screen the hole better than at the reference. The final state is the one that an SCF with a closed shell reached, and there are no satellites, widths or intensities. Few atoms lie beside a dilute defect, so a shift doesn't show that its peak could be seen. A small v is a vacancy.", "lab_check": "This method missed its lab check, whose mark was a mean miss of 25%. On 36 shifts of a host's atom with one or two known bonds changed, r²SCAN's mean miss was 0.63 eV, or 56% of the measured shifts' mean size (59% in HSE06 and 52% in PBEsol). Of the 34 that were measured at 0.3 eV or more, it gave 33 the right sign and 1 almost no shift, but it gave the smaller shift of Si–H in silicon the wrong sign. All are lines of O, C, Si, Ge or As, so no metal's line was checked, and none was measured at a lone defect in a bulk crystal. They are of the same bond at a surface, at an interface or in a film, where its strain, screening and charge differ. Our shift was too large in 13 of the 14 where our defect was charged (mostly O–H), and too small in 15 of the 22 where it was neutral. On 6 shifts between two forms of a guest, mostly in heavily doped or implanted samples, r²SCAN's mean miss was 2.55 eV (89%), with every sign right. Most of that miss is from two shifts in SiO₂ between forms of opposite charge, which it made about 2.5 times too large.", "known_error": "In our tests in r²SCAN, a cell about twice as large moved 35 shifts at 16 charged defects by a mean 0.02 eV (1.5% of their mean size) and at most 0.08, and 12 shifts at 6 neutral ones by a mean 0.04 eV (6%) and at most 0.15, at a deep defect in silicon. A cutoff of 600 eV with harder PAW files for the light elements moved 20 shifts by a mean 0.01 eV (0.7%). Like atoms' core levels in the perfect cells differ by up to 0.04 eV, and mostly by under 0.01, so a shift of under 0.1 eV means little. Searching 61 defects again, with three times the random moves, found a lower state at 7 of their 183 stable charges (4%).", "notes": ["In our tests on a few gas molecules, this PAW file for Hf, with its frozen core, made Hf 4f shifts from the HfO₂ molecule's line about 0.3 eV (19%) larger than all-electron ΔSCF's in PySCF."], "lines": [{"line": "F 1s", "atom": "F1", "which": "the defect's own F", "neighbours_in_r²SCAN": "1 Y at 2.20 Å, 1 Hf at 2.22 Å, 1 Zr at 2.22 Å and 6 O at 2.41 to 2.77 Å", "Bader_charge_in_r²SCAN_e": -0.82, "against": "the line of F_O(+1) in the same crystal", "shift_eV": {"r²SCAN": -0.16, "HSE06": -0.16, "PBEsol": -0.15}, "agreement_between_methods": "The three methods agree on the sign. They span 0.01 eV, or 6% of their mean size.", "parts_in_r²SCAN_eV": {"initial_state": -0.25, "screening": 0.09}, "alignment_and_images_included_in_r²SCAN_eV": -0.18, "reference_sites_in_r²SCAN": [{"neighbours": "2 Hf at 2.14 to 2.28 Å, 1 Zr at 2.32 Å and 5 O at 2.49 to 2.73 Å", "Bader_charge_e": -0.81}]}, {"line": "Y 3d", "atom": "Y2", "which": "the defect's own Y", "neighbours_in_r²SCAN": "1 F at 2.20 Å and 6 O at 2.20 to 2.33 Å", "Bader_charge_in_r²SCAN_e": 2.25, "against": "the line of Y_Hf(-1) in the same crystal", "shift_eV": {"r²SCAN": 0.43, "HSE06": 0.45, "PBEsol": 0.41}, "agreement_between_methods": "The three methods agree on the sign. They span 0.04 eV, or 9% of their mean size.", "parts_in_r²SCAN_eV": {"initial_state": 0.39, "screening": 0.04}, "alignment_and_images_included_in_r²SCAN_eV": 0.14, "reference_sites_in_r²SCAN": [{"neighbours": "7 O at 2.16 to 2.35 Å", "Bader_charge_e": 2.24}]}, {"line": "Hf 4f", "atom": "Hf5", "which": "the Hf whose bonds the defect changes most, or one of several such, which is on or near a site of its own, 2.2 Å from the nearest part of the defect", "neighbours_in_r²SCAN": "6 O at 2.03 to 2.22 Å and 1 F at 2.22 Å", "Bader_charge_in_r²SCAN_e": 2.66, "against": "the line of Hf in the perfect crystal", "shift_eV": {"r²SCAN": 0.2, "HSE06": 0.22, "PBEsol": 0.19}, "agreement_between_methods": "The three methods agree on the sign. They span 0.03 eV, or 15% of their mean size.", "parts_in_r²SCAN_eV": {"initial_state": 0.18, "screening": 0.02}, "alignment_and_images_included_in_r²SCAN_eV": -0.04, "reference_sites_in_r²SCAN": [{"neighbours": "7 O at 2.04 to 2.25 Å", "Bader_charge_e": 2.66}]}], "structure_in_r²SCAN": {"shape": "One F lies on a 3-fold site of O, with 1 Y at 2.20 Å, 1 Hf at 2.22 Å, 1 Zr at 2.22 Å and 6 O at 2.41 to 2.77 Å. One Y lies on a 7-fold site of Hf, with 1 F at 2.20 Å and 6 O at 2.20 to 2.33 Å. Those two atoms are 2.20 Å apart. The site of O that holds F is of kind 3 of 4, which has 2 Hf at 2.04 to 2.13 Å and 1 Zr at 2.17 Å in the perfect crystal.", "largest_force_eV_per_Å": 0.03, "triplet_above_the_closed_shell_at_this_structure_and_k_point_eV": 4.63, "nearest_and_most_shifted_atoms": {"columns": "atom, x, y and z (Å from the defect's middle), Bader charge (e), and initial-state shift (eV; F 1s, Hf 4f, O 1s, Y 3d and Zr 3d) from its own site in the perfect crystal, or for one of the defect's own atoms from its reference", "rows": ["F1 -0.457 0.916 -0.406 -0.82 -0.25", "Y2 0.458 -0.916 0.407 +2.25 +0.39", "O3 -1.000 -1.932 1.700 -1.35 -0.22", "Zr4 0.152 1.912 -2.292 +2.67 +0.12", "Hf5 -2.275 1.914 0.383 +2.66 +0.18", "O6 1.593 -2.317 -0.943 -1.36 -0.26", "O7 2.220 0.215 -0.430 -1.33 -0.20", "O8 1.018 0.164 2.310 -1.33 -0.20", "O9 1.741 -2.278 1.688 -1.35 -0.14", "O10 -1.181 -1.886 -0.931 -1.35 -0.10", "O11 -1.155 3.171 -0.915 -1.34 +0.06", "O12 -3.036 0.185 -0.366 -1.33 +0.07", "O13 -1.617 0.804 2.075 -1.34 +0.07", "O14 -1.642 0.867 -2.888 -1.32 +0.02", "O15 1.462 2.831 -0.917 -1.34 +0.06", "O16 0.959 0.153 -2.904 -1.32 +0.01", "O17 -3.575 2.846 1.645 -1.33 +0.19", "O18 1.705 2.832 -3.482 -1.34 +0.19"]}, "references": {"F_O(+1)": "One F lies on a 3-fold site of O, with 2 Hf at 2.14 to 2.28 Å, 1 Zr at 2.32 Å and 5 O at 2.49 to 2.73 Å. The site of O that holds F is of kind 3 of 4, which has 2 Hf at 2.04 to 2.13 Å and 1 Zr at 2.17 Å in the perfect crystal.", "Y_Hf(-1)": "One Y lies on a 7-fold site of Hf, with 7 O at 2.16 to 2.35 Å."}, "primitive_cell_Å": ["0.0000 5.0511 0.0000", "-0.0077 0.0000 5.0781", "5.2654 0.0000 -0.0080"], "supercell_matrix": [[-2, 1, -1], [1, -2, -1], [-1, -2, 1]], "nearest_image_Å": 12.5}, "run_times": ["r²SCAN relaxation in VASP, with core levels and a triplet's single point, 3 runs (144 atoms): 546 to 928 s each on 16 vCPUs (AMD EPYC).", "r²SCAN relaxation of the perfect cell in VASP, with core levels (144 atoms): 748 s on 16 vCPUs (AMD EPYC).", "r²SCAN single point in VASP, and its Bader charges in critic2, 4 runs (144 atoms): 177 to 243 s each on 16 vCPUs (AMD EPYC, Intel Xeon).", "r²SCAN single points without a core hole and with each, in VASP, from a semilocal warm-up, 5 runs (144 atoms): 438 to 1,231 s each on 16 vCPUs (AMD EPYC, Intel Xeon).", "HSE06 single point without a core hole, in VASP, from a semilocal warm-up, 4 runs (144 atoms): 1,034 to 2,260 s each on 16 vCPUs (AMD EPYC, Intel Xeon).", "HSE06 single point with a core hole, in VASP, from a semilocal warm-up, 10 runs (144 atoms): 953 to 1,475 s each on 16 vCPUs (AMD EPYC, Intel Xeon).", "PBEsol single points without a core hole and with each, in VASP, from a semilocal warm-up, 5 runs (144 atoms): 162 to 870 s each on 16 vCPUs (AMD EPYC, Intel Xeon).", "PBEsol single point without a core hole, in VASP, from a semilocal warm-up (144 atoms): 122 s on 16 vCPUs (AMD EPYC)."]}